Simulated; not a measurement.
{"formula": "Cd3ZnO4", "space_group": "Pmn2_1", "property": "refractive index and optical absorption", "method": {"name": "r²SCAN by independent particles, moved to HSE06's gap, without excitons, local fields, phonons or spin–orbit coupling", "program": "dft", "known_error": "In our tests on 54 crystals with direct gaps over 1.2 eV, it missed the refractive index measured below the gap by 3% on average, while Abbe numbers were about a quarter too high, and absorption near the edge was often only half the measured."}, "notes": ["The onsets share the error of HSE06's gap. In our tests on 31 oxides and halides of Zn, Cd, Ga, In, Ge, Sn or Sb, HSE06's gap was nearly always narrower than the measured one, by 0.55 eV on average.", "The remaining notes are on the crystal's structure and ground state.", "The gap of an oxide of Zn, Cd, In or tetravalent Sn in r²SCAN is often half the real one."], "caution": "Some of these results are doubtful; see the notes after them.", "values": {"refractive_index_at_long_wavelengths": 2.24, "electronic_permittivity": 5.02, "refractive_index_at_589_nm": 2.19, "refractive_index_at_589_nm_by_polarisation": {"along a": 2.15, "along b": 2.16, "along c": 2.25}, "birefringence_at_long_wavelengths": 0.034, "birefringence_at_589_nm": 0.104, "abbe_number": null, "onset_of_direct_absorption_at_1_per_μm_eV": 1.31, "onset_above_band_gap_eV": 0.0, "onset_of_direct_absorption_at_10_per_μm_eV": 1.81, "direct_absorption_at_589_nm_per_μm": 12, "efficiency_of_an_ideal_solar_cell_0.5_μm_thick_by_direct_absorption_percent": 32.9}, "structure": {"cell": {"a": 7.053, "b": 6.117, "c": 5.569}, "sites": [["Cd", "2a", 0, 0.1582, 0], ["Cd", "4b", 0.2476, 0.3307, 0.498], ["Zn", "2a", 0, 0.8292, 0.4964], ["O", "2a", 0, 0.136, 0.6027], ["O", "2a", 0, 0.8259, 0.1432], ["O", "4b", 0.233, 0.6772, 0.6003]], "relaxed_in": "r²SCAN", "starting_structure": "a calculated one from the Alexandria database"}, "ground_state": {"method": "r²SCAN", "program": "dft", "energy_above_hull_meV_per_atom": 62, "magnetic_order": "none"}, "notes_on_the_results": {"notes": ["Every transition is moved up by 1.03 eV, which makes the least direct gap 1.30 eV, as in HSE06. That is also its band gap.", "The transition across r²SCAN's least direct gap, at Γ, is allowed: its Kane energy 2|p|²/m is 2.8 eV, as a mean over polarisations (4.1 along a, 4.1 along b and 0.00 along c). That is summed over the 2 transitions within about 0.03 eV of the lowest. Another strong transition lies only 0.13 eV higher, and isn't counted.", "Some polarisation reaches 1 per μm at 1.30 eV, and at 1.42 eV all of them do, a spread of 0.11 eV. By axis, it is first reached at 1.30 eV along a, 1.30 eV along b and 1.42 eV along c.", "Up to 8 eV, the mean ε₂, smoothed, has peaks of 2.5 at 1.8 eV and 2.3 at 7.1 eV.", "Light of 589 nm lies above the direct gap, so the index there is the real part of a complex one, which we haven't tested and which can change fast with the wavelength. The mean index doesn't rise from 656 nm to 486, where it is 2.28 and 2.06, so it has no Abbe number.", "Sunlight (AM1.5G) offers 35.8 mA/cm² above the band gap of 1.30 eV, of which a film 500 nm thick on a mirror, with no reflection at its front, absorbs 35.5. With only the radiative loss of a perfect absorber with that gap, a film's efficiency would be 32.9%. That is as uncertain as the absorption near the edge.", "The shift exceeds the gap that it corrects, so the strength of the absorption near the edge is uncertain."]}, "run_times": {"this_property": ["HSE06 single point (16 atoms, 64 k-points): 58 s on 16 vCPUs (AMD EPYC).", "r²SCAN single point with independent-particle optics, 2 runs (16 atoms, 150 k-points): 52 s (1 k-point for the optics, 19 empty bands) and 20 min (51 empty bands) on 4 vCPUs (AMD EPYC).", "Together these used 99 vCPU-minutes."]}}